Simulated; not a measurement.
{"formula": "SrTiO3", "space_group": "I4/mcm", "property": "point defect", "of": {"defect": "interstitial H"}, "method": {"name": "HSE06 supercell at one k-point, with the atoms held where r²SCAN left them after a search in PBEsol, and corrected for its size", "program": "VASP 6.6.1, with our DFT code for the band gap and the permittivities, and pydefect 0.10.1 for the correction", "known_error": "Hydrogen's levels were 0.09 eV from measured ones on average in eight semiconductors, though in wide gaps it came out deep where a shallow state is also seen."}, "notes": ["Only its likeliest places were calculated, so a lower one may have been missed. Only the nearest neighbours are listed, so longer bonds may be left out.", "A shallow level's depth isn't the hybrid's own, since the model takes its mass and permittivity from the study in r²SCAN. In such a compound of Ti, HSE06's gap may be too wide as well as too narrow, and the levels' depths err with it.", "The remaining notes are on the crystal's structure and ground state.", "The gap in r²SCAN is typically 20 to 30% too narrow, by our tests."], "caution": "Some of these results are doubtful; see the notes after them.", "values": {"host_band_gap_eV": 3.39, "stable_charges": [1, 0], "transition_levels": [{"charges": "+1/0", "above_valence_band_eV": 3.39, "below_conduction_band_eV": 0.0, "kind": "shallow donor"}]}, "structure": {"cell": {"a": 5.518, "c": 7.827}, "sites": [["Sr", "4b", 0, 0.5, 0.25], ["Ti", "4c", 0, 0, 0], ["O", "4a", 0, 0, 0.25], ["O", "8h", 0.2333, 0.7333, 0]], "relaxed_in": "r²SCAN", "starting_structure": "a calculated one from the Materials Project"}, "ground_state": {"method": "r²SCAN", "program": "our DFT code", "energy_above_hull_meV_per_atom": 0, "magnetic_order": "none"}, "notes_on_the_results": {"notes": ["By its imaginary polar vibration the perfect crystal would distort at 0 K, and these numbers are for the undistorted form.", "Charges from +1 to −1 were calculated, in a supercell of 60 atoms whose images lie 9.6 Å apart. There, at one mean-value k-point, away from Γ, VASP relaxed twelve defect structures with PBEsol, and then, with r²SCAN, the best at each charge that the defect held. A relaxation stops, often at its first step in the second functional, once it is predicted to gain under 4 meV more in the first or 8 meV in the second, and that gain is counted. One that runs out of steps may have up to 50 meV left. The size correction (after Kumagai and Oba) uses a static permittivity taken as over 200. In our DFT code's perturbation theory with r²SCAN a polar vibration is imaginary, at 88i cm⁻¹, so the crystal has no static permittivity of its own, and that vibration is taken as real and very soft.", "VASP then ran HSE06 on two of the defect's structures and on the perfect cell, with the atoms held. Those are the states that were stable in r²SCAN or might become so, and the hybrid hasn't tested any other charge. The valence-band top is the perfect cell's highest level, moved by r²SCAN's step from its k-point to the true top, and the gap of 3.4 eV is HSE06's by our DFT code.", "As the Fermi level rises through the gap, the defect's charge goes from +1 to 0. (+1/0) is shallow: no deeper state of its electron was found, and a hydrogen-like model with a calculated band mass of 0.84 free-electron masses binds it by under 0.01 eV. No negative state was found to be stable in the gap.", "Counting from the valence-band top, the study from r²SCAN's energies, in the same gap, has (+1/0) shallow, under 0.01 eV from the conduction-band bottom by a hydrogen-like model.", "At a charge of +1, it has 1 O at 0.97 Å.", "In HSE06 some of the charge is in a band at a charge of 0, so that state is left out.", "These further numbers aren't settled. A state at a charge of 0 isn't counted, since some of the charge is in a band. If it is counted, then by HSE06's own states, at +1 and 0, (+1/0) lies 0.19 eV inside the conduction band. The energy of so spread an electron depends on the cell. At its one k-point, the perfect crystal's lowest empty level lies 0.37 eV above the conduction-band bottom, and the electron gains up to 0.18 eV by exchange with itself."]}, "run_times": {"this_property": ["Our DFT code, r²SCAN single point, 2 runs (10 atoms): 5 s (75 k-points) and 8 s (7×7×7 k-mesh) on 4 vCPUs (AMD EPYC).", "Our DFT code, HSE06 single point with band energies (10 atoms, 75 k-points, bands at 3 k-points): 20 s on 16 vCPUs (AMD EPYC).", "Our DFT code, r²SCAN single point with band energies (10 atoms, 6×6×6 k-mesh, bands at 4 k-points): 7 s on 4 vCPUs (AMD EPYC).", "Our DFT code, r²SCAN DFPT Γ-point phonons, permittivity and Born charges with their ground state (10 atoms, 5×5×5 k-mesh, further k-points of its own for the field's response): 16 s on 16 vCPUs (AMD EPYC).", "pydefect, finite-size charge corrections, 15 runs: 2 to 3 s each on 4 vCPUs (AMD EPYC), summing to 40 s.", "Its runs, timed or not, include those on the perfect crystal, and the semilocal search for the defect's structures."]}}